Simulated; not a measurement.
{"formula": "RbIBrF", "space_group": "R3m", "property": "spin–orbit splittings at the band edges", "method": {"name": "r²SCAN with spin–orbit coupling", "program": "dft", "known_error": "In our tests on 11 semiconductors with no atom heavier than tellurium, r²SCAN's split-off energies were typically 5% under the measured ones (in Carrier and Wei, arXiv:cond-mat/0403409), while its gaps are usually too narrow, and its spin splittings have had only one test against measurement (Sakano et al., arXiv:1205.3005)."}, "notes": ["The bands, and so the gap, were made self-consistent with spin–orbit coupling, with no atom moved.", "Coordinates of k are in the reciprocal axes of the conventional cell.", "The remaining notes are on the crystal's structure and ground state.", "The gap of a halide in r²SCAN+rVV10 is typically 25 to 35% too narrow, by our tests.", "With spin–orbit coupling a gap in r²SCAN+rVV10 is usually too narrow, so it needn't be nearer the real one than the gap without."], "structure": {"cell": {"a": 4.701, "c": 22.472}, "sites": [["Rb", "3a", 0, 0, 0], ["I", "3a", 0, 0, 0.4552], ["Br", "3a", 0, 0, 0.5719], ["F", "3a", 0, 0, 0.357]], "relaxed_in": "r²SCAN+rVV10", "starting_structure": "a calculated one from the Open Quantum Materials Database"}, "values": {"r²SCAN_gap_without_the_coupling_eV": 2.13, "r²SCAN_gap_with_the_coupling_eV": 1.87, "valence_top_at": "Γ", "conduction_bottom_at": "near k = (0.01, 0.01, 1.5)", "valence_spin_splitting_meV": 0, "valence_spin_splitting_coefficient_α_eV_Å": "under 0.05", "conduction_spin_splitting_meV": 7, "conduction_spin_splitting_coefficient_α_eV_Å": 0.13}, "ground_state": {"method": "r²SCAN+rVV10", "program": "dft", "energy_above_hull_meV_per_atom": 79, "magnetic_order": "none"}, "notes_on_the_results": {"notes": ["Without the coupling, neither edge is a threefold level that lies clear of the other bands, so no split-off energy is given.", "Spins at the valence edge: the band's two branches lie within 1 meV of each other. Near Γ they have no splitting that is linear in k, or one with a coefficient under 0.05 eV Å.", "Spins at the conduction edge: the band's two branches lie 7.1 meV apart. The edge lies 0.028 Å⁻¹ from the zone-boundary point k = (0, 0, 1.5), where time reversal makes them meet, and 1.2 meV lower than the band there. Near that point they part by 2αk, with a linear coefficient α of 0.13 eV Å across [0 0 1] and next to nothing along it. The spins circle round the point at right angles to k, in Rashba's pattern. Their component along any one axis makes up at most 50% of their squared length, with each direction of k weighted by its splitting squared. Rashba's pattern makes up 100% of the spins' squared length, with the same weights."]}, "run_times": {"this_property": ["r²SCAN single point, 2 runs (4 atoms): 4 s (64 k-points) and 10 s (256 k-points) on 4 vCPUs (Intel Xeon).", "r²SCAN single point with band energies, 2 runs (4 atoms, 64 k-points): 7 s (bands at 7 k-points) and 14 s (bands at 48 k-points) on 4 vCPUs (Intel Xeon).", "r²SCAN+SOC single point with band energies (4 atoms, 64 k-points, with a search for the band edges over many further k-points): 13 s on 16 vCPUs (Intel Xeon).", "Together these used 5.8 vCPU-minutes."]}}